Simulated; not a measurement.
{"formula": "C8H10Br2N6O2Zn", "space_group": "P-1", "property": "effective masses", "method": {"name": "r²SCAN+rVV10 without spin–orbit coupling or phonons, as the bare bands' conductivity masses, averaged over each edge's carriers at 300 K", "program": "The DFT code and BoltzTraP2 26.3.1"}, "notes": ["A carrier's mass is the harmonic mean over directions.", "The distance to the next band is the least at one k-point, among the states within 0.1 eV of the edge.", "A density-of-states mass gives the effective density of states at 300 K, and can lie under the conductivity mass where a band isn't parabolic.", "Values are capped at 50 mₑ. A heavier mass is only rough, and the interpolation's noise can make it far too light.", "Coordinates of k are in the reciprocal axes of the conventional cell.", "The remaining notes are on the crystal's structure and ground state.", "In a crystal of molecules, the gap in r²SCAN+rVV10 was typically 35 to 45% narrower than by G₀W₀ in our tests."], "structure": {"cell": {"a": 7.087, "b": 7.805, "c": 11.916, "alpha": 86.42, "beta": 75.35, "gamma": 87.97}, "sites": [["Zn", "2i", 0.1362, 0.3581, 0.2463], ["C", "2i", 0.0023, 0.7896, 0.073], ["C", "2i", 0.0247, 0.718, 0.9636], ["C", "2i", 0.0631, 0.0299, 0.355], ["C", "2i", 0.1625, 0.1171, 0.8848], ["C", "2i", 0.2809, 0.1678, 0.0496], ["C", "2i", 0.285, 0.8173, 0.405], ["C", "2i", 0.3806, 0.1065, 0.358], ["C", "2i", 0.4264, 0.9347, 0.3899], ["O", "2i", 0.0984, 0.936, 0.6641], ["O", "2i", 0.4112, 0.1472, 0.1021], ["N", "2i", 0.1073, 0.8649, 0.3899], ["N", "2i", 0.1163, 0.262, 0.0944], ["N", "2i", 0.1856, 0.63, 0.916], ["N", "2i", 0.2024, 0.1509, 0.3419], ["N", "2i", 0.2994, 0.0952, 0.9454], ["N", "2i", 0.4868, 0.7734, 0.6553], ["H", "2i", 0.0065, 0.7732, 0.393], ["H", "2i", 0.1134, 0.7683, 0.1203], ["H", "2i", 0.1901, 0.0556, 0.803], ["H", "2i", 0.2016, 0.5753, 0.8391], ["H", "2i", 0.297, 0.6165, 0.9549], ["H", "2i", 0.3034, 0.6837, 0.4304], ["H", "2i", 0.3501, 0.8059, 0.6485], ["H", "2i", 0.4184, 0.0129, 0.9195], ["H", "2i", 0.4301, 0.0995, 0.5991], ["H", "2i", 0.4878, 0.3471, 0.3141], ["Br", "2i", 0.1456, 0.4828, 0.6468], ["Br", "2i", 0.3891, 0.5689, 0.1813]], "relaxed_in": "r²SCAN+rVV10", "starting_structure": "a measured one from the Crystallography Open Database"}, "values": {"electron_mass_mₑ": 11, "electron_masses_by_direction_mₑ": {"at 2° from b": 4.8, "at 9° from a": 18, "at 9° from the normal to the ab plane": "over 50"}, "electron_density_of_states_mass_mₑ": 9.1, "effective_density_of_conduction_states_at_300_K_per_cm3": 6.9e+20, "conduction_bottom_at": "zone-boundary point k = (0, 0, 0.5)", "distance_to_the_next_conduction_band_eV": 0.0, "hole_mass_mₑ": 10, "hole_masses_by_direction_mₑ": {"at 12° from [1−10]": 5.6, "at 7° from [110]": 10, "at 3° from the normal to the ab plane": "over 50"}, "hole_density_of_states_mass_mₑ": 8.2, "effective_density_of_valence_states_at_300_K_per_cm3": 5.9e+20, "valence_top_at": "zone-boundary point k = (0.5, 0, 0.5)", "distance_to_the_next_valence_band_eV": 0.0}, "ground_state": {"method": "r²SCAN+rVV10", "program": "dft", "energy_above_hull_meV_per_atom": 98, "magnetic_order": "none"}, "notes_on_the_results": {"notes": ["Electrons, whose edge lies at the zone-boundary point k = (0, 0, 0.5): 4.82 mₑ at 2° from b, 17.8 at 9° from a and 55 at 9° from the normal to the ab plane, with a harmonic mean of 10.6. Their density-of-states mass, with all bands and valleys, is 9.12 mₑ. At the edge's own wavevector, the next band lies 0.11 eV higher. Among the states within 0.1 eV of the edge, that vertical distance falls to zero.", "Holes, whose edge lies at the zone-boundary point k = (0.5, 0, 0.5): 5.59 mₑ at 12° from [1−10], 10.2 at 7° from [110] and 50 at 3° from the normal to the ab plane, with a harmonic mean of 10.1. Their density-of-states mass, with all bands and valleys, is 8.17 mₑ. At the edge's own wavevector, the next band lies 0.15 eV lower. Among the states within 0.1 eV of the edge, that vertical distance falls to zero.", "The remaining notes are on the crystal's structure and ground state.", "Its volume ends 5% smaller than in the measured structure from which it began. The calculation leaves out thermal and zero-point expansion."], "on_the_method": {"known_error": "We have no test on crystals of molecules or on bands as narrow as its electrons' and holes', whose masses depend strongly on the functional, and whose real carriers often hop as small polarons."}}, "run_times": {"this_property": ["r²SCAN+rVV10 single point with band energies, 5 runs (58 atoms, 18 k-points): from 23 s (bands at 46 k-points) to 71 s (bands at 320 k-points) on 16 vCPUs, summing to 3.8 min.", "BoltzTraP2, band interpolation and Boltzmann transport (58 atoms, 10 bands, 390 irreducible k-points): 7 s on 4 vCPUs (AMD EPYC).", "Together these used 62 vCPU-minutes."]}}